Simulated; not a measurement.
{"material": "amorphous SiO₂/largely crystalline HfO₂ with an oxide layer of 75% Pm and 25% Sn", "family": "dipole layers between amorphous silica and largely crystalline hafnia", "design": {"dopant": "Sn", "codopant": "Pm", "share": 75}, "added_cations_1e14_per_cm2": {"Pm": 5.44, "Sn": 1.81}, "method": "Learned potentials made this structure. NEP89 quenched the two films, and PET-MAD relaxed them, and then, with every mass set to 25 u, melted the middle of the stack at 5000 K, held it at 3200 K for 4.5 ps, cooled it to 1400 K in 9 ps and then to 100 K, and relaxed it. r²SCAN in our DFT code at 500 eV (PAW, Γ point, dipole correction) then relaxed it for up to 12 steps, towards 0.12 eV/Å. Atoms tagged 0 stayed where the potentials put them, and those tagged 2 moved as one body. The undoped stacks' and crystalline oxides' values were calculated beforehand in our DFT code, with the same PAW files. A threshold shift is the vacuum step of a blank, which is the same stack with a layer of HfO₂, less this stack's. The learned potential is poor for open 4f shells, so it melted La in place of Pm, and only the DFT relaxation tells the two apart. There Pm is trivalent, with its 4f electrons held in the core, so their levels are left out of the gap.", "check_against_measurements": "This method missed its check: for six elements, differences between mean shifts were 0.32 V off, where 0.25 was allowed and predicting no change gives 0.44. That supports a large change's direction, and not its size. The other quantities are unchecked. No measured shift was compared for Pm. No measured shift was compared for Sn.", "limits": "There is no silicon channel, gate metal or fixed charge, and the layer was put at the interface by hand. The potentials have no explicit long-range electrostatics. PET-MAD's energies favour large dipoles more than r²SCAN's do, so it probably exaggerates differences between layers. The slab's free faces can set its gap. The melt's height is fixed by an assumed volume for each oxide, which the added thickness mostly repeats.", "note": "This is one small glass. Its step scatters from glass to glass by 0.6 to 1.2 V, depending on the layer, so only the mean of many is a prediction. A state's shares are as our DFT code divides it among the atoms, and another division would give other shares.", "caution": "Some of these results are doubtful; see the notes after them.", "zero_of_the_shifts": "The blank only adds HfO₂ to HfO₂, which should shift nothing, yet its vacuum step lies 0.26 ± 0.05 V from that of the stack with no layer, for an unknown cause. So the zero of these shifts is unsure by about that much, and those from the blank were mostly more negative than the measured ones.", "threshold_shift_of_all_cells_V": {"mean": -0.425, "standard_error": 0.08, "cells": 123, "mean_from_the_stack_with_no_layer": -0.168}, "r2SCAN": {"vacuum_step_hafnia_less_silica_eV": -1.733, "slab_gap_eV": 3.528, "highest_filled_state_shares": {"O": 0.95, "Si": 0.04, "Hf": 0.0, "Sn": 0.0, "Pm": 0.01}, "lowest_empty_state_shares": {"O": 0.57, "Si": 0.02, "Hf": 0.08, "Sn": 0.29, "Pm": 0.04}, "threshold_shift_V": 0.726, "largest_force_left_eV_per_angstrom": 0.198, "dopants": {"Pm": {"effective_coordination_number": 5.53, "oxygen_bond_angstrom": 2.368, "share_of_its_oxygens_on_Si": 0.58, "share_of_its_oxygens_on_Hf": 0.46}, "Sn": {"effective_coordination_number": 4.61, "oxygen_bond_angstrom": 2.013, "share_of_its_oxygens_on_Si": 0.4, "share_of_its_oxygens_on_Hf": 0.5}}, "Si_O_Si_bridges": 38, "oxygens_on_one_Si": 20, "O_O_bonds": 0}, "structure_from_the_learned_potentials": {"cell_angstrom": [10.5, 10.5, 29.0], "elements": "O Si O Si O O O O O O Si O Si O O O O Si O Si O O O Si O O Si O O O O Si Si Si O O Si O Si O O O O O O O Si Si Si O Si O Si Si O Si O O O O Si O Si Si O O O O O O Si O O Hf O O Hf Hf Hf Hf O Hf O O Hf O Hf Hf Hf Hf O Hf O O O Hf O O Hf Hf O O O O O O O O O O O Hf Hf O O O O O Hf O Hf Hf O Hf Hf O O O Hf O O O O O O O Hf O O O O O O O O O Sn O O Pm O O O Pm O O O O Sn Pm O O Pm Pm Pm", "tags": "011100111010010010100100011001100000111000110001110100000111101111111011211212222112122221111221122112222122121211212221211211122221121111121211111111111111111111111", "positions_angstrom": [[3.092, 1.121, 7.436], [0.064, 7.92, 11.706], [3.834, 0.811, 15.585], [6.267, 7.403, 10.322], [2.183, 6.984, 5.644], [3.866, 6.94, 7.685], [1.885, 2.404, 9.323], [10.217, 7.797, 10.116], [2.831, 0.529, 11.886], [9.058, 6.115, 8.354], [2.249, 9.834, 10.996], [5.565, 9.463, 7.277], [1.804, 0.98, 8.401], [0.185, 5.236, 10.065], [3.583, 2.873, 5.622], [0.832, 9.074, 6.283], [1.642, 3.925, 11.671], [8.568, 6.41, 6.843], [1.903, 10.244, 9.455], [7.041, 9.083, 7.839], [3.903, 4.361, 7.919], [2.102, 4.114, 14.688], [1.005, 6.893, 7.956], [4.42, 4.039, 6.404], [9.868, 6.897, 5.954], [7.45, 6.334, 10.718], [10.413, 8.245, 15.714], [9.535, 0.22, 5.275], [8.294, 2.97, 7.904], [0.905, 9.325, 11.862], [3.265, 8.56, 11.057], [8.001, 0.454, 5.808], [0.483, 0.132, 6.01], [3.167, 1.306, 5.831], [6.786, 10.088, 5.07], [8.024, 4.979, 6.221], [4.174, 8.056, 12.383], [9.642, 6.832, 15.419], [0.978, 3.261, 15.458], [7.524, 7.674, 7.085], [7.779, 2.079, 5.629], [0.487, 0.898, 7.456], [5.1, 6.455, 9.715], [8.732, 2.033, 17.715], [7.997, 10.326, 7.337], [5.934, 3.531, 6.611], [3.774, 6.914, 6.041], [7.488, 2.892, 9.36], [2.59, 3.51, 10.328], [9.244, 8.002, 12.653], [7.532, 3.424, 6.553], [4.055, 9.172, 13.541], [3.947, 5.738, 8.792], [5.308, 9.598, 5.68], [4.627, 8.132, 5.329], [0.841, 7.464, 6.432], [4.285, 0.281, 5.263], [6.815, 1.511, 9.786], [7.089, 7.854, 14.606], [7.607, 10.035, 18.123], [0.452, 5.079, 11.674], [4.343, 5.45, 5.577], [10.41, 6.509, 9.129], [7.135, 4.714, 10.845], [8.358, 3.618, 10.587], [0.943, 6.613, 12.113], [3.948, 2.966, 11.028], [2.887, 5.116, 9.882], [5.698, 8.113, 11.678], [1.712, 0.873, 5.198], [5.262, 1.502, 15.174], [3.815, 6.593, 12.936], [3.756, 3.083, 21.924], [9.49, 5.618, 17.106], [10.46, 10.27, 18.885], [8.957, 8.329, 23.878], [5.604, 4.704, 16.924], [10.254, 3.078, 23.506], [2.342, 8.33, 22.405], [5.006, 3.078, 23.508], [6.477, 10.078, 22.116], [8.738, 10.006, 19.78], [3.148, 7.816, 17.741], [9.006, 6.577, 21.92], [1.679, 8.964, 18.493], [8.956, 1.331, 23.878], [10.253, 6.578, 23.506], [10.255, 10.077, 23.507], [7.59, 1.328, 22.402], [3.745, 6.559, 19.433], [2.352, 8.094, 20.202], [4.973, 3.179, 20.122], [5.72, 6.507, 17.952], [9.006, 10.077, 21.921], [3.708, 8.331, 23.881], [8.819, 3.179, 19.632], [5.225, 8.067, 19.884], [3.707, 4.835, 23.882], [2.341, 4.831, 22.406], [6.909, 6.574, 19.677], [9.41, 9.494, 15.29], [0.898, 4.828, 23.928], [3.707, 1.332, 23.881], [8.957, 4.83, 23.879], [1.228, 6.58, 22.117], [7.779, 8.338, 20.34], [9.007, 3.079, 21.92], [6.15, 8.328, 23.926], [5.101, 0.278, 18.057], [6.479, 3.078, 22.117], [8.217, 6.919, 18.139], [5.005, 10.078, 23.507], [0.136, 1.354, 17.463], [10.098, 4.017, 15.851], [6.149, 1.328, 23.929], [7.276, 0.14, 12.689], [1.228, 3.079, 22.119], [1.228, 10.08, 22.118], [7.592, 4.828, 22.403], [6.54, 3.069, 18.708], [2.34, 1.33, 22.407], [1.614, 4.186, 18.603], [1.742, 2.778, 16.979], [7.59, 8.329, 22.403], [4.672, 10.024, 20.016], [0.398, 2.419, 19.135], [8.083, 1.314, 20.28], [3.756, 10.08, 21.923], [5.004, 6.578, 23.506], [6.477, 6.578, 22.116], [3.757, 6.581, 21.922], [2.389, 5.074, 20.21], [0.577, 1.702, 15.158], [0.899, 8.329, 23.93], [5.229, 5.21, 20.093], [5.38, 1.273, 20.537], [3.342, 1.239, 17.575], [2.902, 0.044, 19.253], [5.324, 2.614, 16.451], [0.899, 1.328, 23.93], [3.598, 5.088, 17.808], [6.149, 4.827, 23.928], [7.772, 4.803, 20.303], [1.115, 5.609, 17.277], [0.214, 8.166, 17.307], [9.726, 4.791, 12.659], [8.114, 9.284, 13.709], [4.871, 5.297, 15.266], [3.425, 2.729, 18.974], [2.734, 6.368, 15.785], [1.748, 0.071, 17.046], [7.554, 4.998, 16.325], [9.959, 4.638, 18.836], [8.071, 5.61, 13.914], [6.848, 8.643, 9.404], [5.178, 2.112, 13.707], [6.346, 4.131, 9.508], [1.334, 8.329, 14.938], [6.822, 1.351, 17.586], [5.463, 0.941, 11.552], [6.466, 4.575, 12.318], [6.542, 0.57, 15.667], [4.067, 4.326, 13.017], [6.679, 8.312, 16.784], [2.134, 10.417, 14.151]]}, "structure_after_r2SCAN": {"cell_angstrom": [10.5, 10.5, 29.0], "elements": "O Si O Si O O O O O O Si O Si O O O O Si O Si O O O Si O O Si O O O O Si Si Si O O Si O Si O O O O O O O Si Si Si O Si O Si Si O Si O O O O Si O Si Si O O O O O O Si O O Hf O O Hf Hf Hf Hf O Hf O O Hf O Hf Hf Hf Hf O Hf O O O Hf O O Hf Hf O O O O O O O O O O O Hf Hf O O O O O Hf O Hf Hf O Hf Hf O O O Hf O O O O O O O Hf O O O O O O O O O Sn O O Pm O O O Pm O O O O Sn Pm O O Pm Pm Pm", "tags": "011100111010010010100100011001100000111000110001110100000111101111111011211212222112122221111221122112222122121211212221211211122221121111121211111111111111111111111", "positions_angstrom": [[3.092, 1.121, 7.436], [0.133, 7.986, 11.645], [4.332, 0.766, 15.096], [6.349, 7.337, 10.262], [2.183, 6.984, 5.644], [3.866, 6.94, 7.685], [1.835, 2.397, 9.312], [10.272, 7.86, 10.06], [3.134, 0.403, 11.76], [9.058, 6.115, 8.354], [2.404, 9.758, 10.903], [5.565, 9.463, 7.277], [1.804, 0.98, 8.401], [0.177, 5.268, 10.048], [3.583, 2.873, 5.622], [0.832, 9.074, 6.283], [1.585, 3.926, 11.624], [8.568, 6.41, 6.843], [1.978, 10.215, 9.406], [7.041, 9.083, 7.839], [3.903, 4.361, 7.919], [2.53, 4.31, 14.308], [1.005, 6.893, 7.956], [4.42, 4.039, 6.404], [9.868, 6.897, 5.954], [7.599, 6.328, 10.592], [10.636, 8.358, 15.447], [9.535, 0.22, 5.275], [8.294, 2.97, 7.904], [1.075, 9.338, 11.812], [3.39, 8.462, 10.923], [8.001, 0.454, 5.808], [0.483, 0.132, 6.01], [3.167, 1.306, 5.831], [6.786, 10.088, 5.07], [8.024, 4.979, 6.221], [4.241, 7.913, 12.258], [9.809, 6.988, 15.127], [1.529, 3.303, 15.034], [7.524, 7.674, 7.085], [7.779, 2.079, 5.629], [0.487, 0.898, 7.456], [5.17, 6.393, 9.667], [9.223, 2.117, 17.291], [7.997, 10.326, 7.337], [5.934, 3.531, 6.611], [3.774, 6.914, 6.041], [7.507, 2.851, 9.329], [2.537, 3.524, 10.3], [9.281, 8.159, 12.527], [7.532, 3.424, 6.553], [4.116, 8.867, 13.537], [3.947, 5.738, 8.792], [5.308, 9.598, 5.68], [4.627, 8.132, 5.329], [0.841, 7.464, 6.432], [4.285, 0.281, 5.263], [6.781, 1.477, 9.624], [7.232, 8.144, 14.465], [8.145, 10.156, 17.663], [0.44, 5.128, 11.657], [4.343, 5.45, 5.577], [10.407, 6.537, 9.116], [7.297, 4.709, 10.769], [8.423, 3.516, 10.554], [0.967, 6.658, 12.067], [3.928, 2.957, 10.921], [2.878, 5.134, 9.875], [5.796, 7.918, 11.677], [1.712, 0.873, 5.198], [5.674, 1.62, 14.732], [3.759, 6.466, 12.73], [4.308, 3.165, 21.412], [9.856, 5.578, 16.598], [11.024, 10.522, 18.486], [9.508, 8.411, 23.367], [5.962, 4.791, 16.433], [10.805, 3.16, 22.995], [2.894, 8.413, 21.894], [5.557, 3.161, 22.997], [7.028, 10.161, 21.605], [9.294, 10.094, 19.284], [3.564, 7.952, 17.184], [9.557, 6.66, 21.409], [2.146, 9.109, 17.991], [9.508, 1.413, 23.367], [10.805, 6.66, 22.995], [10.806, 10.16, 22.996], [8.142, 1.41, 21.891], [4.221, 6.678, 18.864], [2.905, 8.238, 19.692], [5.528, 3.259, 19.625], [6.116, 6.56, 17.487], [9.557, 10.159, 21.41], [4.259, 8.413, 23.37], [9.376, 3.264, 19.156], [5.75, 8.17, 19.328], [4.258, 4.917, 23.371], [2.892, 4.914, 21.895], [7.382, 6.618, 19.225], [9.704, 9.673, 15.009], [1.449, 4.911, 23.417], [4.258, 1.414, 23.37], [9.508, 4.912, 23.368], [1.78, 6.662, 21.606], [8.318, 8.408, 19.825], [9.558, 3.161, 21.409], [6.702, 8.41, 23.415], [5.644, 0.291, 17.517], [7.03, 3.16, 21.606], [8.596, 6.889, 17.667], [5.556, 10.16, 22.996], [0.632, 1.533, 16.964], [10.639, 3.79, 15.721], [6.701, 1.41, 23.418], [7.243, 0.147, 12.406], [1.779, 3.161, 21.608], [1.78, 10.163, 21.607], [8.143, 4.91, 21.892], [7.04, 3.161, 18.165], [2.892, 1.412, 21.895], [2.082, 4.398, 18.012], [2.373, 2.847, 16.492], [8.142, 8.411, 21.892], [5.165, 10.113, 19.488], [0.925, 2.626, 18.602], [8.624, 1.398, 19.799], [4.308, 10.162, 21.411], [5.556, 6.66, 22.995], [7.028, 6.66, 21.604], [4.308, 6.664, 21.411], [2.858, 5.212, 19.658], [1.184, 1.773, 14.624], [1.45, 8.411, 23.419], [5.684, 5.29, 19.569], [5.925, 1.332, 19.998], [3.87, 1.358, 17.067], [3.411, 0.184, 18.741], [5.571, 2.695, 16.02], [1.45, 1.41, 23.419], [3.96, 5.251, 17.239], [6.701, 4.91, 23.417], [8.24, 4.843, 19.816], [1.474, 5.796, 16.664], [0.473, 8.398, 17.035], [9.668, 4.92, 12.598], [8.262, 9.571, 13.565], [5.339, 5.444, 14.767], [4.025, 2.856, 18.461], [3.135, 6.574, 15.214], [2.222, 0.178, 16.535], [7.93, 4.984, 15.79], [10.428, 4.815, 18.394], [7.99, 6.006, 13.629], [6.852, 8.638, 9.397], [5.489, 2.278, 13.302], [6.419, 4.12, 9.499], [1.555, 8.355, 14.676], [7.333, 1.437, 17.127], [5.472, 1.022, 11.344], [6.591, 4.701, 12.219], [7.084, 0.851, 15.165], [4.317, 4.321, 12.745], [7.046, 8.445, 16.609], [2.447, 10.357, 13.995]]}, "notes_on_the_results": {"known_limit": "Where our DFT code holds a lanthanide's 4f shell in the core, it uses pslibrary's PAW files with an added f projector. That projector was set by agreement with VASP, so a repeat in VASP isn't wholly independent. "}, "run_times": ["melt and quench of 2 cells with the learned potential PET-MAD, 64 runs (165 atoms): 2,199 to 6,314 s each on 4 vCPUs (AMD EPYC, Intel Xeon).", "r²SCAN relaxation in our DFT code, 126 runs (165 atoms): 157 to 1,215 s each on 16 vCPUs (AMD EPYC, Intel Xeon).", "HSE06 single point in our DFT code, 4 runs (165 atoms): 413 to 1,012 s each on 16 vCPUs (AMD EPYC, Intel Xeon)."]}